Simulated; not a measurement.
{"formula": "GaF3", "space_group": "Cmcm", "property": "band gap", "method": {"name": "HSE06, without phonons or spin–orbit coupling, but for the values that name the coupling", "program": "dft"}, "values": {"band_gap_eV": 7.73, "gap_type": "direct", "valence_top_at": "Γ", "conduction_bottom_at": "Γ", "least_direct_gap_eV": 7.73, "band_gap_with_spin_orbit_eV": 7.73}, "measured": ["Measured on GaF3 (R-3c): band gap 9.8 eV.", "Measured on GaF3 (rhombohedral, R-3c): band gap 9.6 eV."], "structure": {"cell": {"a": 7.204, "b": 12.325, "c": 7.284}, "sites": [["Ga", "4a", 0, 0, 0], ["Ga", "8d", 0.25, 0.25, 0], ["F", "4c", 0, 0.0413, 0.25], ["F", "8f", 0, 0.2841, 0.0512], ["F", "8g", 0.2098, 0.7163, 0.25], ["F", "16h", 0.1862, 0.104, 0.5468]], "relaxed_in": "r²SCAN", "starting_structure": "a calculated one from the Materials Cloud three-dimensional crystals database, as copied in the data set Massive Atomic Diversity"}, "ground_state": {"method": "r²SCAN", "program": "dft", "energy_above_hull_meV_per_atom": 10, "band_gap_eV": 6.21, "magnetic_order": "none"}, "notes_on_the_results": {"notes": ["Spin–orbit coupling doesn't change the gap in r²SCAN on this structure, and so is taken not to change HSE06's.", "The remaining notes are on the crystal's structure and ground state.", "The crystal lies 10 meV per atom above another structure of this formula, a measured one (COD 8100893) in space group R-3c."], "on_the_method": {"known_error": "In our tests on 19 halides to which it gave over 6 eV, HSE06 was 2 eV narrower than the measured gap on average."}}, "run_times": {"this_property": ["HSE06 single point with band energies (24 atoms, 3×3×3 k-mesh, bands at 5 k-points): 30 s on 16 vCPUs (AMD EPYC).", "r²SCAN+SOC single point with band energies (24 atoms, 36 k-points, with a search for the band edges over many further k-points): 18 s on 16 vCPUs (AMD EPYC).", "Together these used 13 vCPU-minutes.", "Of these, the runs added for a study of the band edges with spin–orbit coupling (methods run: r²SCAN+SOC) used 4.8 vCPU-minutes.", "A calculation may also rest on runs that weren't added for it."]}}